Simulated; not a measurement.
{"formula": "PbEu3I8", "space_group": "P3m1", "property": "orbital make-up of the electronic states", "method": {"name": "r²SCAN+rVV10, with Löwdin's projections of the states", "program": "our DFT code", "known_error": "In our tests on 61 crystals, our DFT code and VASP agreed within 0.05 eV on a centre and 1 point on a share nine times in ten, but another choice of orbitals often changes a share by 10 to 60% of itself, and typically moves a centre by 0.1 eV, or by 0.3 for an early metal's d and 0.7 for a metal's p."}, "notes": ["Our DFT code projects the states on free atoms' orbitals, made orthogonal by Löwdin's method, and our own script averages over energy, so counts and shares are approximate.", "A shell's centre is the mean energy of the middle 80% of its filled states, over all its element's atoms, and its marks are the means around their 10% and 90% points. Its count includes its share of the bonds, so a formally empty shell has one too.", "Energies are from the valence-band top, and states are counted down to −12 eV, or −17 for Pb 6s, Pb 6p, Eu 5d and I 5p. A shell may have gaps between its marks, so its centre is a mean and needn't be a level. Weight in a distant band can pull a mark far out, and the centre too.", "The shares of the highest filled and the lowest empty state are means over any states that are degenerate with them. Those within 0.3 eV can differ, since a flatter band nearby can outweigh that state.", "The rest of the states lies in shells that aren't named, such as most elements' outer s, or in no orbital, as between the atoms. Most metals' empty p shells aren't projected on, so their neighbours' counts and shares take in part of that weight.", "The d shell of Eu is wide enough to take in part of the neighbours' states, so its weight in the filled states can be too high.", "These states are calculated without spin–orbit coupling, which would split Eu 4f, I 5p and Pb 6p, and could mix or swap the make-up of the band edges.", "The remaining notes are on the crystal's structure and ground state.", "r²SCAN can make the volume of a compound of divalent Eu 5% too small.", "r²SCAN puts europium's filled 4f states too high, so the real gap may be much wider than r²SCAN's.", "With spin–orbit coupling a gap in r²SCAN+rVV10 is usually too narrow, so it needn't be nearer the real one than the gap without.", "r²SCAN+rVV10 can choose the wrong magnetic order, or give one to a crystal that really has none."], "caution": "The crystal's structure or ground state is in some doubt; see the notes after the results.", "structure": {"cell": {"a": 4.623, "c": 28.025}, "sites": [["Pb", "1a", 0, 0, 0], ["Eu", "1a", 0, 0, 0.2494], ["Eu", "1b", "1/3", "2/3", 0.5], ["Eu", "1b", "1/3", "2/3", 0.7502], ["I", "1a", 0, 0, 0.4348], ["I", "1a", 0, 0, 0.6849], ["I", "1b", "1/3", "2/3", 0.1842], ["I", "1b", "1/3", "2/3", 0.9341], ["I", "1c", "2/3", "1/3", 0.0658], ["I", "1c", "2/3", "1/3", 0.3146], ["I", "1c", "2/3", "1/3", 0.5652], ["I", "1c", "2/3", "1/3", 0.8154]], "relaxed_in": "r²SCAN+rVV10", "starting_structure": "a calculated one from the Open Quantum Materials Database"}, "values": {"filled_shells": {"Pb 6s": {"electrons_per_atom": 2.0, "centre_eV": -9.05, "lower_mark_eV": -10.6, "upper_mark_eV": -3.7}, "Pb 6p": {"electrons_per_atom": 1.6, "centre_eV": null, "lower_mark_eV": null, "upper_mark_eV": -3.6}, "Eu 5d": {"electrons_per_atom": 1.3, "centre_eV": null, "lower_mark_eV": null, "upper_mark_eV": -3.3}, "Eu 4f": {"electrons_per_atom": 7.0, "centre_eV": -0.14, "lower_mark_eV": -0.2, "upper_mark_eV": -0.1}, "I 5p": {"electrons_per_atom": 5.3, "centre_eV": -3.77, "lower_mark_eV": -4.7, "upper_mark_eV": -3.0}}, "shares_within_0.3_eV_of_the_valence_band_top_percent": {"Eu 4f": 99, "I 5p": 1}, "shares_within_0.3_eV_of_the_conduction_band_bottom_percent": {"Pb 6p": 79, "I 5p": 8, "the rest": 14}, "shares_of_the_highest_filled_state_percent": {"Eu 4f": 95, "I 5p": 5}, "shares_of_the_lowest_empty_state_percent": {"Pb 6p": 80, "I 5p": 4, "the rest": 15}, "other_spins_edge_below_the_valence_band_top_eV": 2.41, "other_spins_edge_above_the_conduction_band_bottom_eV": 0.0, "top_and_bottom_have_opposite_spins": true}, "ground_state": {"method": "r²SCAN+rVV10", "program": "our DFT code", "energy_above_hull_meV_per_atom": 8, "magnetic_order": "ferromagnetic", "kind_of_order_is_decided_in_this_method": false}, "notes_on_the_results": {"notes": ["Part of Pb 6p lies far down, among the s bands, which pull its lower mark down to −13.1 eV, and can pull its centre too, which comes out at −5.25 eV, so neither is given as a value.", "Part of Eu 5d lies far down, among the s bands, which pull its lower mark down to −13.9 eV, and can pull its centre too, which comes out at −5.38 eV, so neither is given as a value.", "The remaining notes are on the crystal's structure and ground state.", "The magnetic order is undecided, since the lowest states are too close to rank with confidence."]}, "run_times": {"this_property": ["Our DFT code, r²SCAN+rVV10 single point with density of states (12 atoms, 147 k-points, 588-point k-mesh for the density of states, spin-polarised): 4.6 min on 16 vCPUs (Intel Xeon)."]}}